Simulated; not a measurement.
{"formula": "C17H12I2N2O2", "space_group": "C2", "property": "orbital make-up of the electronic states", "method": {"name": "r²SCAN+rVV10, with Löwdin's projections of the states", "program": "our DFT code", "known_error": "In our tests on 61 crystals, our DFT code and VASP agreed within 0.05 eV on a centre and 1 point on a share nine times in ten, but another choice of orbitals often changes a share by 10 to 60% of itself, and typically moves a centre by 0.1 eV, or by 0.3 for an early metal's d and 0.7 for a metal's p."}, "notes": ["Our DFT code projects the states on free atoms' orbitals, made orthogonal by Löwdin's method, and our own script averages over energy, so counts and shares are approximate.", "A shell's centre is the mean energy of the middle 80% of its filled states, over all its element's atoms, and its marks are the means around their 10% and 90% points. Its count includes its share of the bonds, so a formally empty shell has one too.", "Energies are from the valence-band top, and states are counted down to −12 eV. A shell may have gaps between its marks, so its centre is a mean and needn't be a level. Weight in a distant band can pull a mark far out, and the centre too.", "The shares of the highest filled and the lowest empty state are means over any states that are degenerate with them. Those within 0.3 eV can differ, since a flatter band nearby can outweigh that state.", "The rest of the states lies in shells that aren't named, such as most elements' outer s, or in no orbital, as between the atoms.", "These states are calculated without spin–orbit coupling, which would split I 5p.", "The remaining notes are on the crystal's structure and ground state.", "In a crystal of molecules, the gap in r²SCAN+rVV10 was typically 35 to 45% narrower than by G₀W₀ in our tests."], "caution": "Some of these results are doubtful; see the notes after them.", "values": {"filled_shells": {"C 2p": {"electrons_per_atom": 2.7, "centre_eV": -5.38, "lower_mark_eV": -9.9, "upper_mark_eV": -1.5}, "H 1s": {"electrons_per_atom": 0.7, "centre_eV": -6.2, "lower_mark_eV": -10.2, "upper_mark_eV": -3.7}, "O 2p": {"electrons_per_atom": 4.6, "centre_eV": -3.88, "lower_mark_eV": -7.1, "upper_mark_eV": -1.2}, "N 2p": {"electrons_per_atom": 3.2, "centre_eV": -5.83, "lower_mark_eV": -10.8, "upper_mark_eV": -0.7}, "I 5p": {"electrons_per_atom": 4.9, "centre_eV": -2.06, "lower_mark_eV": -4.8, "upper_mark_eV": -0.7}}, "shares_within_0.3_eV_of_the_valence_band_top_percent": {"C 2p": 49, "N 2p": 26, "I 5p": 15, "O 2p": 5, "H 1s": 3, "the rest": 2}, "shares_within_0.3_eV_of_the_conduction_band_bottom_percent": {"C 2p": 60, "O 2p": 27, "N 2p": 9, "H 1s": 1, "I 5p": 1, "the rest": 3}, "shares_of_the_highest_filled_state_percent": {"C 2p": 45, "I 5p": 32, "N 2p": 16, "O 2p": 4, "H 1s": 2, "the rest": 2}, "shares_of_the_lowest_empty_state_percent": {"C 2p": 59, "O 2p": 27, "N 2p": 9, "H 1s": 1, "I 5p": 1, "the rest": 3}}, "structure": {"cell": {"a": 24.839, "b": 4.015, "c": 15.717, "beta": 98.22}, "sites": [["C", "4c", 0.0087, 0, 0.3241], ["C", "4c", 0.0256, 0.1161, 0.2489], ["C", "4c", 0.0418, 0.0528, 0.4019], ["C", "4c", 0.074, 0.2916, 0.2503], ["C", "4c", 0.0908, 0.2212, 0.4037], ["C", "4c", 0.1068, 0.3445, 0.3285], ["C", "4c", 0.1156, 0.3693, 0.5584], ["C", "4c", 0.1205, 0.5141, 0.7422], ["C", "4c", 0.1633, 0.2659, 0.6252], ["C", "4c", 0.1774, 0.0638, 0.4947], ["C", "4c", 0.19, 0.7798, 0.1891], ["C", "4c", 0.1984, 0.0832, 0.5849], ["C", "4c", 0.1969, 0.6179, 0.1131], ["C", "4c", 0.2065, 0.1114, 0.8447], ["C", "4c", 0.2128, 0.271, 0.7681], ["C", "4c", 0.2352, 0.8543, 0.2488], ["C", "4c", 0.2484, 0.5322, 0.0961], ["H", "4c", 0.0281, 0.8564, 0.6765], ["H", "4c", 0.0309, 0.9477, 0.4605], ["H", "4c", 0.0861, 0.3836, 0.1911], ["H", "4c", 0.0825, 0.3802, 0.7236], ["H", "4c", 0.1155, 0.7685, 0.7181], ["H", "4c", 0.1296, 0.5207, 0.8119], ["H", "4c", 0.1447, 0.4809, 0.3318], ["H", "4c", 0.1499, 0.8526, 0.202], ["H", "4c", 0.1663, 0.0463, 0.8588], ["H", "4c", 0.2373, -0.0204, 0.6103], ["H", "4c", 0.2296, 0.9774, 0.3082], ["H", "4c", 0.246, 0.9023, 0.9624], ["O", "4c", 0.076, 0.5328, 0.569], ["O", "4c", 0.1955, 0.9237, 0.4364], ["N", "4c", 0.127, 0.2425, 0.4817], ["N", "4c", 0.166, 0.3524, 0.7087], ["I", "4c", 0.0205, -0.0058, 0.87], ["I", "4c", 0.1289, 0.4888, 0.0235]], "relaxed_in": "r²SCAN+rVV10", "starting_structure": "a measured one from the Crystallography Open Database"}, "ground_state": {"method": "r²SCAN+rVV10", "program": "our DFT code", "energy_above_hull_meV_per_atom": 302, "magnetic_order": "none"}, "notes_on_the_results": {"notes": ["What a shell has below the lowest energy that is counted, as in the 2s bands of N, O and F, is left out, so its count can be short. That limit may run through a band here, so the marks and centres of H 1s and N 2p may depend on it."]}, "run_times": {"this_property": ["Our DFT code, r²SCAN+rVV10 single point with density of states (70 atoms, 147 k-points, 784-point k-mesh for the density of states): 7.7 min on 16 vCPUs (AMD EPYC)."]}}